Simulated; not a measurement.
{"film": "amorphous In–Ga–Zn oxide (In:Ga:Zn = 5:1:6)", "defect": "one added H", "method": "Plane-wave PAW DFT in VASP 6.6.1, with the potentials In_d, Ga_d_GW, Zn, O and H, at 450 eV, in a periodic amorphous cell of about 72 metal atoms, made self-consistent at the one k-point (¼, ¼, ¼). Each run begins with a rough one in PBEsol, which in a charged cell gives a BRMIX warning, as it starts from neutral atoms. Every run is a single point at a structure that r²SCAN relaxed in our DFT code, in a cell that a learned potential had quenched. A defect's structure is a minimum from a search about one site. It needn't be the lowest there, nor its charge the stable one. The cell has one defect for about 100 O, and a uniform background cancels any charge. Its O are matched to the perfect film's by the least movement, which also names any vacant site, and a distance from the defect is from the nearest of that site and its H. r²SCAN and LAK are meta-GGAs, and HSE06 is a screened hybrid. A shift is a core electron's binding energy, as XPS sees it, less its element's mean in the perfect cell. An initial-state shift has no hole, and is that of the depth of r²SCAN's 1s level, for the metals too. A shift with the hole comes from the cost in total energy of taking an electron from one atom's O 1s, In 3d, Ga 2p or Zn 2p shell and out of the cell, while the valence electrons relax, without spin, and the atoms and the other core electrons are held. That cost less the 1s level's depth is set against its mean over eight O, or two atoms of that metal, drawn at random from the perfect cell, and the difference is added to the initial-state shift. A defect's cell is aligned with the perfect one on the levels of the half of the atoms that lie furthest from the defect. The atoms described are any hydroxyl's O, the nearest metal to any H on metal and, where electrons are trapped, the nearby metal or pair of metals whose spheres gain most s electrons in r²SCAN. Beside an H, those must also match the metals that hold the electrons in our DFT code. If that leaves no O or no metal, the most changed one is added, which is that within 4 Å whose 1s level the defect moves most, up or down. In, Ga and Zn count as bonded to O within 2.65, 2.35 and 2.5 Å, and to H within 2.45, 2.2 and 2.25, and H to O within 1.3. Sites with no such form, which can be most of them, give no value. Two sites that lead to one form count once, and a quantity is over those that have it in all its methods.", "film's_making": "The film is modelled by 7 cubic, periodic and stoichiometric cells of 162 atoms, with no surface and no hydrogen of their own. A learned potential cooled each from a melt, at 10 K/ps from 1,900 to 700 K, at no pressure. 1 more of this film's cells was dropped for beginning to crystallise. r²SCAN relaxed the cells to zero pressure, though a cube keeps a shear stress of about 1 GPa, and aged them: it put a vacancy (neutral, and +2) or a proton at each O, or a hydride beside each metal atom, relaxed, undid that and relaxed again, and kept any form that was over 0.04 eV lower with no O–O or metal–metal bond. A wider search can still find lower ones. A sputtered or ALD film isn't made so, and its structure may differ.", "known_errors": "An initial-state shift can have the wrong sign beside a defect: in our first 450 or so defects, r²SCAN's hole added 0.4 to 1.0 eV at a hydroxyl, and took 0.3 to 1.0 eV from a metal with trapped electrons, 0.2 ± 0.1 from a hydride's metal and 0.1 ± 0.2 from an O beside a vacancy. Beside a charged defect that was alone, with no free carriers, the shifts would be roughly 0.2 eV higher for each positive charge and lower for each negative one, which can be 100% of them, and that isn't added. The few drawn atoms leave the zero of the shifts with a hole unsure by about 0.04 eV, or 8% of a shift of 0.5 eV. In five defects' cells, a cutoff of 600 eV or four k-points moved r²SCAN's shifts by at most 0.01 eV, or 2% of their mean size. Between gases, such shifts were within about 5% of those of PySCF with all electrons, though each metal had only two or three gases. No larger cell was tried, and no second code has repeated a film.", "lab_check": "Against hydroxyls' measured O 1s shifts in eight crystalline hydroxides and oxyhydroxides, r²SCAN's were 14% (0.16 eV) off on average, mostly too small, which passes our bar of 25%. LAK's and HSE06's were 12% off. In amorphous InGaZnO₄, ZnGa₂O₄ and ZnAl₂O₄, seven separations of O 1s from a metal's line, less the same in that metal's own oxide, were 92% (0.23 eV) off in r²SCAN, which misses that bar, though the sources themselves scatter by 0.1 to 0.3 eV. The shifts of metal–metal bonds in GaSe and InSe had the right sign and were 33% too small, but are too few for a test. No shift at a vacancy or a hydride was checked.", "summary_of": "XPS shifts", "density_g/cm³": 6.14, "cells": 7, "the In 3d shift of a metal with a share of the trapped electrons at charge −1 (with two electrons trapped on metals), with the hole, in eV": {"values": 34, "how_many_of_those_are_of_a_form_that": {"leaves a lasting rearrangement of the film": 21, "is of a sort that in HSE06 is almost never as stable as charge +1, except in Ga-rich films with no In": 34, "is shallow in r²SCAN, and may ionise in a larger cell": 28, "relaxes to another structure in HSE06": 3, "lies over another that a wider search found at its site": 9}, "mean": {"r²SCAN": -0.43, "LAK": -0.45, "HSE06": -0.49}, "standard_deviation": {"r²SCAN": 0.18, "LAK": 0.19, "HSE06": 0.21}, "least": {"r²SCAN": -0.74, "LAK": -0.79, "HSE06": -0.94}, "most": {"r²SCAN": -0.11, "LAK": -0.1, "HSE06": -0.12}, "mean_by_the_atom's_neighbours,_or_for_a_hydroxyl's_H_by_its_O's": {"3 O (13 values)": {"r²SCAN": -0.42, "LAK": -0.43, "HSE06": -0.47}, "4 O (15 values)": {"r²SCAN": -0.41, "LAK": -0.43, "HSE06": -0.46}, "5 O (6 values)": {"r²SCAN": -0.5, "LAK": -0.53, "HSE06": -0.61}}}, "the In 3d shift of the most changed metal within 4 Å at charge +1, with the hole, in eV": {"values": 13, "how_many_of_those_are_of_a_form_that": {"leaves a lasting rearrangement of the film": 3, "lies over another that a wider search found at its site": 3}, "mean": {"r²SCAN": 0.37, "LAK": 0.38, "HSE06": 0.41}, "standard_deviation": {"r²SCAN": 0.28, "LAK": 0.29, "HSE06": 0.31}, "least": {"r²SCAN": -0.06, "LAK": -0.06, "HSE06": -0.07}, "most": {"r²SCAN": 0.94, "LAK": 0.97, "HSE06": 1.0}}, "the In 3d shift of the nearest metal to an H on metal at charge −1, with the hole, in eV": {"values": 9, "how_many_of_those_are_of_a_form_that": {"is of a sort that usually isn't the lowest at this charge": 9, "leaves a lasting rearrangement of the film": 2}, "mean": {"r²SCAN": -0.14, "LAK": -0.14, "HSE06": -0.16}, "standard_deviation": {"r²SCAN": 0.2, "LAK": 0.21, "HSE06": 0.23}, "least": {"r²SCAN": -0.53, "LAK": -0.54, "HSE06": -0.6}, "most": {"r²SCAN": 0.16, "LAK": 0.17, "HSE06": 0.19}}, "the O 1s shift of a hydroxyl's O at charge +1, with the hole, in eV": {"values": 30, "how_many_of_those_are_of_a_form_that": {"leaves a lasting rearrangement of the film": 6, "lies over another that a wider search found at its site": 3, "relaxes to another structure in HSE06": 1}, "mean": {"r²SCAN": 1.56, "LAK": 1.71, "HSE06": 1.59}, "standard_deviation": {"r²SCAN": 0.39, "LAK": 0.4, "HSE06": 0.4}, "least": {"r²SCAN": 0.79, "LAK": 0.91, "HSE06": 0.83}, "most": {"r²SCAN": 2.09, "LAK": 2.26, "HSE06": 2.14}, "mean_by_the_atom's_neighbours,_or_for_a_hydroxyl's_H_by_its_O's": {"In2Zn (11 values)": {"r²SCAN": 1.51, "LAK": 1.66, "HSE06": 1.54}, "In3 (7 values)": {"r²SCAN": 1.57, "LAK": 1.73, "HSE06": 1.6}, "InZn2 (8 values)": {"r²SCAN": 1.57, "LAK": 1.72, "HSE06": 1.6}}}, "the O 1s shift of a hydroxyl's O at charge −1 (with two electrons trapped on metals), with the hole, in eV": {"values": 31, "how_many_of_those_are_of_a_form_that": {"leaves a lasting rearrangement of the film": 19, "is of a sort that in HSE06 is almost never as stable as charge +1, except in Ga-rich films with no In": 31, "is shallow in r²SCAN, and may ionise in a larger cell": 26, "relaxes to another structure in HSE06": 3, "lies over another that a wider search found at its site": 9}, "mean": {"r²SCAN": 1.09, "LAK": 1.21, "HSE06": 1.07}, "standard_deviation": {"r²SCAN": 0.53, "LAK": 0.53, "HSE06": 0.55}, "least": {"r²SCAN": 0.04, "LAK": 0.15, "HSE06": -0.04}, "mean_by_the_atom's_neighbours,_or_for_a_hydroxyl's_H_by_its_O's": {"In2Zn (6 values)": {"r²SCAN": 1.27, "LAK": 1.4, "HSE06": 1.25}, "InGaZn (4 values)": {"r²SCAN": 1.46, "LAK": 1.58, "HSE06": 1.44}, "InZn (8 values)": {"r²SCAN": 0.61, "LAK": 0.73, "HSE06": 0.58}, "InZn2 (7 values)": {"r²SCAN": 1.52, "LAK": 1.63, "HSE06": 1.52}}}, "the O 1s shift of the most changed O within 4 Å at charge −1, with the hole, in eV": {"values": 28, "how_many_of_those_are_of_a_form_that": {"is of a sort that usually isn't the lowest at this charge": 28, "leaves a lasting rearrangement of the film": 8}, "mean": {"r²SCAN": -0.08, "LAK": -0.08, "HSE06": -0.08}, "standard_deviation": {"r²SCAN": 0.48, "LAK": 0.49, "HSE06": 0.5}, "least": {"r²SCAN": -0.91, "LAK": -0.92, "HSE06": -0.95}, "most": {"r²SCAN": 0.83, "LAK": 0.82, "HSE06": 0.84}, "mean_by_the_atom's_neighbours,_or_for_a_hydroxyl's_H_by_its_O's": {"In2Zn2 (3 values)": {"r²SCAN": -0.28, "LAK": -0.3, "HSE06": -0.29}, "InZn3 (5 values)": {"r²SCAN": 0.01, "LAK": -0.01, "HSE06": -0.01}}}, "the Zn 2p shift of a metal with a share of the trapped electrons at charge −1 (with two electrons trapped on metals), with the hole, in eV": {"values": 12, "how_many_of_those_are_of_a_form_that": {"leaves a lasting rearrangement of the film": 8, "is of a sort that in HSE06 is almost never as stable as charge +1, except in Ga-rich films with no In": 12, "is shallow in r²SCAN, and may ionise in a larger cell": 11, "relaxes to another structure in HSE06": 2, "lies over another that a wider search found at its site": 1}, "mean": {"r²SCAN": -0.11, "LAK": -0.19, "HSE06": -0.18}, "standard_deviation": {"r²SCAN": 0.24, "LAK": 0.26, "HSE06": 0.26}, "least": {"r²SCAN": -0.53, "LAK": -0.64, "HSE06": -0.59}, "most": {"r²SCAN": 0.35, "LAK": 0.31, "HSE06": 0.33}}, "the Zn 2p shift of the most changed metal within 4 Å at charge +1, with the hole, in eV": {"values": 17, "how_many_of_those_are_of_a_form_that": {"leaves a lasting rearrangement of the film": 3, "relaxes to another structure in HSE06": 1}, "mean": {"r²SCAN": 0.13, "LAK": 0.14, "HSE06": 0.14}, "standard_deviation": {"r²SCAN": 0.31, "LAK": 0.33, "HSE06": 0.33}, "least": {"r²SCAN": -0.54, "LAK": -0.58, "HSE06": -0.58}, "most": {"r²SCAN": 0.6, "LAK": 0.61, "HSE06": 0.66}}, "the Zn 2p shift of the nearest metal to an H on metal at charge −1, with the hole, in eV": {"values": 18, "how_many_of_those_are_of_a_form_that": {"is of a sort that usually isn't the lowest at this charge": 18, "leaves a lasting rearrangement of the film": 6}, "mean": {"r²SCAN": 0.12, "LAK": 0.09, "HSE06": 0.09}, "standard_deviation": {"r²SCAN": 0.24, "LAK": 0.25, "HSE06": 0.25}, "least": {"r²SCAN": -0.3, "LAK": -0.32, "HSE06": -0.33}, "most": {"r²SCAN": 0.74, "LAK": 0.75, "HSE06": 0.73}, "mean_by_the_atom's_neighbours,_or_for_a_hydroxyl's_H_by_its_O's": {"3 O and 1 H (14 values)": {"r²SCAN": 0.14, "LAK": 0.11, "HSE06": 0.11}, "4 O and 1 H (4 values)": {"r²SCAN": 0.04, "LAK": 0.03, "HSE06": 0.03}}}, "the change from the perfect film in the mean initial-state shift of the O other than a hydroxyl's within 4 Å of the defect at charge +1, in eV": {"values": 30, "how_many_of_those_are_of_a_form_that": {"leaves a lasting rearrangement of the film": 6, "lies over another that a wider search found at its site": 3, "relaxes to another structure in HSE06": 1}, "mean": {"r²SCAN": 0.08}, "standard_deviation": {"r²SCAN": 0.07}, "least": {"r²SCAN": -0.11}, "most": {"r²SCAN": 0.21}}, "the change from the perfect film in the mean initial-state shift of the O other than a hydroxyl's within 4 Å of the defect at charge −1 (with two electrons trapped on metals), in eV": {"values": 31, "how_many_of_those_are_of_a_form_that": {"leaves a lasting rearrangement of the film": 19, "is of a sort that in HSE06 is almost never as stable as charge +1, except in Ga-rich films with no In": 31, "is shallow in r²SCAN, and may ionise in a larger cell": 26, "relaxes to another structure in HSE06": 3, "lies over another that a wider search found at its site": 9}, "mean": {"r²SCAN": -0.05}, "standard_deviation": {"r²SCAN": 0.07}, "least": {"r²SCAN": -0.18}, "most": {"r²SCAN": 0.1}}, "the change from the perfect film in the mean initial-state shift of the O within 4 Å of the defect at charge −1, in eV": {"values": 28, "how_many_of_those_are_of_a_form_that": {"is of a sort that usually isn't the lowest at this charge": 28, "leaves a lasting rearrangement of the film": 8}, "mean": {"r²SCAN": -0.09}, "standard_deviation": {"r²SCAN": 0.12}, "least": {"r²SCAN": -0.37}, "most": {"r²SCAN": 0.15}}, "the change from the perfect film in the number of the cell's O other than a hydroxyl's with an initial-state shift of over +0.8 eV at charge +1": {"values": 30, "how_many_of_those_are_of_a_form_that": {"leaves a lasting rearrangement of the film": 6, "lies over another that a wider search found at its site": 3, "relaxes to another structure in HSE06": 1}, "mean": {"r²SCAN": 0.23}, "standard_deviation": {"r²SCAN": 0.82}, "least": {"r²SCAN": -2.0}, "most": {"r²SCAN": 2.0}}, "the change from the perfect film in the number of the cell's O other than a hydroxyl's with an initial-state shift of over +0.8 eV at charge −1 (with two electrons trapped on metals)": {"values": 31, "how_many_of_those_are_of_a_form_that": {"leaves a lasting rearrangement of the film": 19, "is of a sort that in HSE06 is almost never as stable as charge +1, except in Ga-rich films with no In": 31, "is shallow in r²SCAN, and may ionise in a larger cell": 26, "relaxes to another structure in HSE06": 3, "lies over another that a wider search found at its site": 9}, "mean": {"r²SCAN": -0.16}, "standard_deviation": {"r²SCAN": 0.86}, "least": {"r²SCAN": -2.0}, "most": {"r²SCAN": 2.0}}, "the change from the perfect film in the number of the cell's O with an initial-state shift of over +0.8 eV at charge −1": {"values": 28, "how_many_of_those_are_of_a_form_that": {"is of a sort that usually isn't the lowest at this charge": 28, "leaves a lasting rearrangement of the film": 8}, "mean": {"r²SCAN": -0.11}, "standard_deviation": {"r²SCAN": 0.63}, "least": {"r²SCAN": -2.0}, "most": {"r²SCAN": 1.0}}}